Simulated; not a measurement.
{"series": "Core levels of the products of the adsorption of compounds of B on bare Cu(111)", "what_changes": "the ligands", "about": "These values are gathered from the members' own records, and the series may have further members that aren't given here. A pair of members is compared in the methods that have both. The methods disagree on it if two put it in opposite orders, each by more than any stated margin, and it's otherwise too close to tell if one is within that margin. Signs are counted likewise. A percentage is null where the mean size is within the margin. Agreement between methods doesn't show that they're right.", "quantities": [{"quantity": "B 1s binding energy from the Fermi level, in eV", "methods_and_checks": ["Plane-wave PAW DFT in VASP 6.6.1, as the difference of total energies with and without a core hole, corrected on a surface for the hole's periodic images. Each functional takes the same structure, which r²SCAN+rVV10 in our DFT code relaxed, mostly from a learned potential's proposal. Each element's binding energies are tied to one measured line, so the functionals' agreement on their size shows little, and it's their changes between members that test them. The runs have a frozen core, and on our test molecules r²SCAN's 2p shifts of Al, Si, P and S were on average 6 to 7% larger than all-electron PySCF's, by up to 0.6 eV, and some metals' were off by as large a share or more. A small shift whose initial- and final-state parts nearly cancel can be off by a larger one. A member with unlike atoms of an element gives the sort that its note names. Unless the quantity names an element, that atom can be of another element from one member to the next, as the one that binds comes first. Outside metals each face has its own zero, its vacuum level, so a change of binding energy between faces includes that of their potentials, and spectra wouldn't show it as it stands. Members can differ in their site and coverage, and their own records have the known errors."], "members": [{"member": "BBr3", "note": "1s of B in BBr2, bonded to 2 Br, and to 3 Cu of the surface; its sort is unchecked against measurements", "r²SCAN": 189.98, "RPBE": 190.32, "PBEsol": 190.39}, {"member": "BI3", "note": "1s of B in BI, bonded to I, and to 3 Cu of the surface; its sort is unchecked against measurements", "r²SCAN": 188.97, "RPBE": 189.34, "PBEsol": 189.44}], "agreement": {"margin": 0.1, "all methods": {"on_each_member's_sign": {"agree": 2, "disagree": 0}, "on_each_pair's_order": {"agree": 1, "disagree": 0}}, "RPBE against r²SCAN": {"on_each_member's_sign": {"agree": 2, "disagree": 0}, "on_each_pair's_order": {"agree": 1, "disagree": 0}, "mean_difference": 0.355, "mean_absolute_difference_as_percent_of_the_mean_size": 0.2, "mean_absolute_difference_in_changes_between_members_as_percent_of_their_mean_size": 3.0}, "PBEsol against r²SCAN": {"on_each_member's_sign": {"agree": 2, "disagree": 0}, "on_each_pair's_order": {"agree": 1, "disagree": 0}, "mean_difference": 0.44, "mean_absolute_difference_as_percent_of_the_mean_size": 0.2, "mean_absolute_difference_in_changes_between_members_as_percent_of_their_mean_size": 5.9}}}, {"quantity": "shift from the substrate's own line, of a surface atom that the species has changed, in eV", "methods_and_checks": ["Plane-wave PAW DFT in VASP 6.6.1, as the difference of total energies with and without a core hole, corrected on a surface for the hole's periodic images. Each functional takes the same structure, which r²SCAN+rVV10 in our DFT code relaxed, mostly from a learned potential's proposal. Each element's binding energies are tied to one measured line, so the functionals' agreement on their size shows little, and it's their changes between members that test them. The runs have a frozen core, and on our test molecules r²SCAN's 2p shifts of Al, Si, P and S were on average 6 to 7% larger than all-electron PySCF's, by up to 0.6 eV, and some metals' were off by as large a share or more. A small shift whose initial- and final-state parts nearly cancel can be off by a larger one. A member with unlike atoms of an element gives the sort that its note names. Unless the quantity names an element, that atom can be of another element from one member to the next, as the one that binds comes first. Outside metals each face has its own zero, its vacuum level, so a change of binding energy between faces includes that of their potentials, and spectra wouldn't show it as it stands. Members can differ in their site and coverage, and their own records have the known errors."], "members": [{"member": "BBr3", "note": "2p3/2 of surface Cu bonded to 9 Cu, and to B of the species; its sort is unchecked against measurements", "r²SCAN": 0.03, "RPBE": 0.02, "PBEsol": 0.03}, {"member": "BI3", "note": "2p3/2 of surface Cu bonded to 9 Cu, and to B of the species; its sort is unchecked against measurements", "r²SCAN": 0.23, "RPBE": 0.23, "PBEsol": 0.23}], "agreement": {"margin": 0.1, "all methods": {"on_each_member's_sign": {"agree": 1, "disagree": 0, "too_close_to_tell": 1}, "on_each_pair's_order": {"agree": 1, "disagree": 0}}, "RPBE against r²SCAN": {"on_each_member's_sign": {"agree": 1, "disagree": 0, "too_close_to_tell": 1}, "on_each_pair's_order": {"agree": 1, "disagree": 0}, "mean_difference": -0.005, "mean_absolute_difference_as_percent_of_the_mean_size": 3.8, "mean_absolute_difference_in_changes_between_members_as_percent_of_their_mean_size": 5.0}, "PBEsol against r²SCAN": {"on_each_member's_sign": {"agree": 1, "disagree": 0, "too_close_to_tell": 1}, "on_each_pair's_order": {"agree": 1, "disagree": 0}, "mean_difference": 0.0, "mean_absolute_difference_as_percent_of_the_mean_size": 0.0, "mean_absolute_difference_in_changes_between_members_as_percent_of_their_mean_size": 0.0}}}]}